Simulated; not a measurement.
{"formula": "SrMg2ZnGe", "space_group": "I4mm", "property": "relaxed structure and formation energy", "method": {"name": "r²SCAN", "program": "dft", "known_error": "On alloys and other crystals with few anions or none in our tests, it missed measured formation enthalpies by 0.05 eV per atom and volumes by 1.5% on average. Its competing phases and elements may have used any of our builds. Put on one zero, their energies agreed within 0.13 meV per atom in nine of ten, but about one magnetic run in fifty ended in another state."}, "notes": ["A learned potential took the relaxation's first steps, and DFT finished it. No distortion of lower symmetry was looked for, except any that an order of spins or orbitals brings, so the crystal may be unstable against one.", "The hull is built from a list of measured and predicted phases of these elements, in the same method. Most of those were relaxed by a learned potential and then loosely by DFT, which in a few left the potential's cell as it was.", "The states at the Fermi level are averaged over about 0.1 eV.", "Our list of phases has no other structure of this formula, so none was compared."], "values": {"formation_energy_eV_per_atom": -0.404, "energy_above_hull_meV_per_atom": 30, "cohesive_energy_eV_per_atom": 2.52, "band_gap_eV": 0.0, "states_at_fermi_level_per_eV_per_atom": 0.3, "unenhanced_sommerfeld_coefficient_mJ_per_K2_per_mol_of_atoms": 0.72, "density_g_per_cm3": 3.89, "volume_Å3_per_atom": 23.43, "magnetic_order": "none", "dimensions_of_bonding": 3, "is_polar": true, "nearest_neighbours_Å": {"Zn–Ge": 2.51, "Mg–Ge": 2.77, "Sr–Ge": 3.36}, "neighbours": {"Sr": "4 Ge at 3.36 Å, 4 Zn at 3.40 Å and 8 Mg (4 at 3.63 and 4 at 3.79 Å)", "Mg": "2 Ge at 2.77 Å, 2 Zn at 2.84 Å, 4 Mg at 3.14 Å and 4 Sr (2 at 3.63 and 2 at 3.79 Å)", "Zn": "1 Ge at 2.51 Å, 4 Mg at 2.84 Å and 4 Sr at 3.40 Å", "Ge": "1 Zn at 2.51 Å, 4 Mg at 2.77 Å and 4 Sr at 3.36 Å"}, "lowest_mixture_of_other_formulas": [{"formula": "SrMgGe", "space_group": "P4/nmm", "share_of_atoms": 0.6, "formation_energy_eV_per_atom": -0.64, "structure_is_by_analogy": true}, {"formula": "MgZn2", "space_group": "P6_3/mmc", "share_of_atoms": 0.3, "formation_energy_eV_per_atom": -0.165, "structure_is_from": "the Materials Project"}, {"formula": "Mg", "share_of_atoms": 0.1}], "energy_above_that_mixture_meV_per_atom": 30}, "structure": {"cell": {"a": 4.439, "c": 11.889}, "sites": [["Sr", "2a", 0, 0, 0], ["Mg", "4b", 0, 0.5, 0.2411], ["Zn", "2a", 0, 0, 0.39], ["Ge", "2a", 0, 0, 0.6012]], "relaxed_in": "r²SCAN", "before_relaxation": {"source": "a calculated one from the Open Quantum Materials Database", "space_group": "I4mm", "cell": {"a": 4.46, "c": 11.943}, "sites": [["Sr", "2a", 0, 0, 0], ["Mg", "4b", 0, 0.5, 0.2426], ["Zn", "2a", 0, 0, 0.3904], ["Ge", "2a", 0, 0, 0.6024]]}}, "notes_on_the_results": {"notes": ["The formation energy is relative to fcc Sr (ferromagnetic in r²SCAN, unlike the real metal; the moments lower that metal by about 8 meV per Sr atom), hcp Mg, hcp Zn and diamond Ge.", "No moments survive from a start with parallel spins."]}, "run_times": {"relaxation_and_ground_state": ["The learned potential PET-MAD, first guess at the structure, which DFT may not use (5 atoms): 12 s on 4 vCPUs (AMD EPYC).", "r²SCAN single point, 4 runs (5 atoms): from 7 s (256 k-points, light settings) to 14 s (864 k-points) on 4 vCPUs (AMD EPYC), summing to 39 s.", "r²SCAN relaxation (5 atoms, 400 k-points, 4 steps): 14 s on 4 vCPUs (AMD EPYC).", "r²SCAN single point with band energies (5 atoms, 400 k-points, bands at 172 k-points): 19 s on 4 vCPUs (AMD EPYC).", "Together these used 5.6 vCPU-minutes."]}}